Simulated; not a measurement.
{"formula": "C5H9NO6S", "space_group": "P-1", "property": "band gap", "method": {"name": "HSE06, without phonons or spin–orbit coupling, but for the values that name the coupling", "program": "dft", "known_error": "In our tests on crystals of molecules or rare-gas atoms, HSE06's gap was 2 to 4.6 eV narrower than our G₀W₀'s and 3.8 narrower than one measured band gap, though 0.3 above one edge of absorption."}, "notes": ["HSE06's band edges were sought on its k-mesh, at points where the ground state's bands lie at or near their edges, and where its own levels pointed to a narrower gap. So a place that symmetry doesn't fix is usually taken from those bands, and is only rough.", "Coordinates of k are in the reciprocal axes of the conventional cell."], "values": {"band_gap_eV": 4.45, "gap_type": "indirect", "valence_top_at": "zone-boundary point k = (−0.5, 0.5, 0.5)", "conduction_bottom_at": "zone-boundary point k = (0, 0.5, 0)", "least_direct_gap_eV": 4.59, "least_direct_gap_at": "near k = (−0.16, 0.29, 0.33)", "band_gap_with_spin_orbit_eV": 4.45}, "structure": {"cell": {"a": 5.619, "b": 8.603, "c": 9.622, "alpha": 111.12, "beta": 102.12, "gamma": 98.88}, "sites": [["C", "2i", 0.083, 0.199, 0.1036], ["C", "2i", 0.1448, 0.7972, 0.8302], ["C", "2i", 0.2911, 0.1764, 0.5742], ["C", "2i", 0.4124, 0.2207, 0.7446], ["C", "2i", 0.3903, 0.608, 0.1714], ["H", "2i", 0.1244, 0.2679, 0.4392], ["H", "2i", 0.242, 0.595, 0.384], ["H", "2i", 0.2611, 0.2259, 0.8007], ["H", "2i", 0.311, 0.587, 0.0504], ["H", "2i", 0.3506, 0.9446, 0.3039], ["H", "2i", 0.3773, 0.9649, 0.7118], ["H", "2i", 0.4354, 0.2089, 0.1531], ["H", "2i", 0.3981, 0.8922, 0.126], ["H", "2i", 0.4782, 0.5041, 0.1738], ["O", "2i", 0.0585, 0.1735, 0.9678], ["O", "2i", 0.119, 0.7875, 0.6949], ["O", "2i", 0.2428, 0.3094, 0.5486], ["O", "2i", 0.2421, 0.03, 0.476], ["O", "2i", 0.2936, 0.219, 0.2055], ["O", "2i", 0.3498, 0.8113, 0.9229], ["N", "2i", 0.4816, 0.9226, 0.2429], ["S", "2i", 0.1232, 0.5993, 0.249]], "relaxed_in": "r²SCAN+rVV10", "starting_structure": "a measured one from the Crystallography Open Database"}, "ground_state": {"method": "r²SCAN+rVV10", "program": "dft", "energy_above_hull_meV_per_atom": 127, "band_gap_eV": 3.4, "magnetic_order": "none"}, "notes_on_the_results": {"notes": ["Spin–orbit coupling doesn't change the gap in r²SCAN on this structure, and so is taken not to change HSE06's.", "The remaining notes are on the crystal's structure and ground state.", "Its volume ends 7% smaller than in the measured structure from which it began. The calculation leaves out thermal and zero-point expansion."]}, "run_times": {"this_property": ["HSE06 single point with band energies (44 atoms, 16 k-points, bands at 5 k-points): 24 s on 16 vCPUs (AMD EPYC).", "r²SCAN single point, 2 runs (44 atoms): 7 s (36 k-points) and 10 s (112 k-points) on 16 vCPUs (AMD EPYC).", "r²SCAN single point with band energies, 3 runs (44 atoms, 36 k-points): from 12 s (bands at 17 k-points) to 23 s (bands at 117 k-points) on 16 vCPUs (AMD EPYC), summing to 48 s.", "r²SCAN+SOC single point with band energies (44 atoms, 36 k-points, with a search for the band edges over many further k-points): 33 s on 16 vCPUs (AMD EPYC).", "Together these used 33 vCPU-minutes.", "Of these, the runs added for a study of the band edges with spin–orbit coupling (methods run: r²SCAN, r²SCAN+SOC) used 26 vCPU-minutes.", "A calculation may also rest on runs that weren't added for it."]}}